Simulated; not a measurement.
{"formula": "La5Ru3Al2", "space_group": "I2_13", "property": "surface energy and work function", "of": {"face": "(1 1 0)", "termination": "half a plane of LaRu, with La at 0.28 Å beneath it as cut"}, "method": {"name": "r²SCAN on a slab", "program": "dft", "known_error": "In our r²SCAN tests, work functions were 0.2 eV too low on average and up to 0.7 (37 faces of 16 crystals), and five elements' mean surface energies within 21% of measurement; compounds' are untested."}, "notes": ["The surface stress is rough: in our test on one face of a metal, it went from 0.8 to 1.9 N/m with the mesh and the thickness.", "The cut leaves half of one plane on each side, and a face that ends in a whole plane can have very different values.", "The cut breaks 18.6 La–La (3.56 to 4.00 Å), 12.9 La–Ru (2.80 to 3.40 Å), 8.6 La–Al (3.23 to 3.39 Å) and 1.4 Ru–Al (2.63 Å) bonds per nm², for the two new faces together.", "The slab is bare and stoichiometric. A learned potential (PET-OMat) chose its cut and starting positions, from which r²SCAN relaxed it. A reconstruction may have been missed, and no other thickness was tried."], "values": {"surface_energy_J_per_m2": 1.06, "work_function_eV": 2.59, "tensile_surface_stress_averaged_over_directions_N_per_m": 0.8, "outer_atoms_move_out_from_slab_middle_A": {"La": 0.04, "Ru": -0.66}}, "structure": {"cell": {"a": 9.952}, "sites": [["La", "8a", 0.1049, 0.1049, 0.1049], ["La", "12b", 0.4405, 0, 0.25], ["Ru", "12b", 0.8655, 0, 0.25], ["Al", "8a", 0.2924, 0.2924, 0.2924]], "relaxed_in": "r²SCAN", "starting_structure": "a calculated one from the Materials Project", "slab": {"atoms": 80, "thickness_A": 14.1, "surface_cell": {"a": 9.95, "b": 14.07, "gamma": 90.0}}}, "ground_state": {"method": "r²SCAN", "program": "dft", "energy_above_hull_meV_per_atom": 0, "magnetic_order": "none"}, "notes_on_the_results": {"notes": ["Another cut of this face gives 1.07 J/m², as the mean of its two sides."]}, "run_times": {"this_property": ["The learned potential PET-OMat, first guess at the structure, which DFT may not use (20 atoms): 9 s on 4 vCPUs (AMD EPYC).", "The learned potential PET-OMat, screening and relaxations of candidate slabs, 4 runs (at most 112 atoms): from 58 s (1 face) to 3.5 min (9 faces) on 16 vCPUs, summing to 8.4 min.", "r²SCAN relaxation in a fixed cell, 6 runs (cell with vacuum): from 3.9 min (40 atoms, 25 k-points, 7 steps) to 10 min (60 atoms, 15 k-points, 12 steps) on 16 vCPUs (AMD EPYC), summing to 35 min.", "r²SCAN single point, 10 runs: from 2.4 min (40 atoms, 49 k-points, cell with vacuum) to 5.0 min (40 atoms, 240 k-points) on 16 vCPUs (AMD EPYC), summing to 36 min.", "Together these used 21 vCPU-hours.", "These runs were for 6 cuts of its faces together."]}}